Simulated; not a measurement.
{"formula": "Co2Ni6Ir", "space_group": "C2/m", "property": "relaxed structure and formation energy", "method": {"name": "r²SCAN", "program": "dft", "known_error": "On magnetic metals in our tests, it missed measured formation enthalpies by 0.08 eV per atom and volumes by 2% on average. Its competing phases and elements may have used any of our builds. Put on one zero, their energies agreed within 0.13 meV per atom in nine of ten, but about one magnetic run in fifty ended in another state."}, "notes": ["A learned potential took the relaxation's first steps, and DFT finished it. No distortion of lower symmetry was looked for, except any that an order of spins or orbitals brings, so the crystal may be unstable against one.", "The values with spin–orbit coupling rest on a further run, with no atom moved and the spins started along c. All the others leave it out.", "The hull is built from a list of measured and predicted phases of these elements, in the same method. Most of those were relaxed by a learned potential and then loosely by DFT, which in a few left the potential's cell as it was.", "In our tests the cohesive energies of 22 transition metals missed by 0.4 eV per atom on average, and a compound carries its elements' errors in proportion.", "The states at the Fermi level are averaged over about 0.1 eV.", "A label such as Ni1 counts that element's sites, in the structure's order.", "The formation energy is relative to ferromagnetic fcc Co (lower in r²SCAN than its usual form), ferromagnetic fcc Ni and fcc Ir.", "Our list of phases has no other structure of this formula, so none was compared.", "r²SCAN puts the magnetic metals Cr, Fe and Co too low in energy beside many of their compounds, so one that has been made can seem unstable, most of all where that element is among its competing phases. In our tests, the formation energies of CoSb, Co₂P, Zr₂Co, HfCo₂, FeGe, FeSi and Cr₃Si lay about 0.1 to 0.2 eV per atom above measured ones, but those of Pt's alloys with Cr or Fe (CrPt₃, FePt, FePt₃ and Fe₃Pt) lay about as far below.", "The magnetic orders were compared without spin–orbit coupling, which is strong on Ir, and can change which is lowest.", "r²SCAN can give a metal moments that are too large, or that the real one lacks, and can choose the wrong order."], "structure": {"cell": {"a": 8.009, "b": 3.515, "c": 7.549, "beta": 109.84}, "sites": [["Co", "4i", 0.3301, 0, 0.7691], ["Ni", "4i", 0.0006, 0, 0.663], ["Ni", "4i", 0.3337, 0, 0.1149], ["Ni", "4i", 0.3331, 0, 0.4476], ["Ir", "2a", 0, 0, 0]], "relaxed_in": "r²SCAN", "before_relaxation": {"source": "a calculated one from the Alexandria database", "space_group": "C2/m", "cell": {"a": 8.032, "b": 3.559, "c": 7.601, "beta": 109.11}, "sites": [["Co", "4i", 0.3302, 0, 0.7684], ["Ni", "4i", 0.0007, 0, 0.6647], ["Ni", "4i", 0.3335, 0, 0.1143], ["Ni", "4i", 0.3339, 0, 0.4477], ["Ir", "2a", 0, 0, 0]]}}, "values": {"formation_energy_eV_per_atom": 0.006, "energy_above_hull_meV_per_atom": 22, "cohesive_energy_eV_per_atom": 4.94, "band_gap_eV": 0.0, "states_at_fermi_level_per_eV_per_atom": 0.86, "unenhanced_sommerfeld_coefficient_mJ_per_K2_per_mol_of_atoms": 2.04, "density_g_per_cm3": 11.0, "volume_Å3_per_atom": 11.11, "magnetic_order": "ferromagnetic", "kind_of_order_is_decided_in_this_method": true, "net_moment_μB_per_formula_unit": 9.19, "formation_energy_with_spin_orbit_eV_per_atom": 0.004, "band_gap_with_spin_orbit_eV": 0.0, "states_at_fermi_level_with_spin_orbit_per_eV_per_atom": 0.89, "dimensions_of_bonding": 3, "is_polar": false, "nearest_neighbours_Å": {"Co–Ni": 2.44, "Ni–Ni": 2.46, "Ni–Ir": 2.51}, "neighbours": {"Co": "10 Ni at 2.44 to 2.60 Å and 2 Ir at 2.52 Å [cuboctahedron]", "Ni1": "8 Ni at 2.46 to 2.52 Å, 3 Co (1 at 2.48 and 2 at 2.52 Å) and 1 Ir at 2.55 Å [cuboctahedron]", "Ni2": "5 Ni (2 at 2.48 and 3 at 2.51 Å), 3 Ir (1 at 2.51 and 2 at 2.53 Å) and 4 Co (2 at 2.52, 1 at 2.53 and 1 at 2.60 Å) [cuboctahedron]", "Ni3": "3 Co (1 at 2.44 and 2 at 2.45 Å) and 9 Ni at 2.46 to 2.52 Å [cuboctahedron]", "Ir": "8 Ni (2 at 2.51, 4 at 2.53 and 2 at 2.55 Å) and 4 Co at 2.52 Å [cuboctahedron]"}, "shortest_distances_of_other_pairs_Å": {"Co–Co": 3.52, "Ir–Ir": 3.52}, "lowest_mixture_of_other_formulas": [{"formula": "CoNi8", "space_group": "I4/mmm", "share_of_atoms": 0.429, "formation_energy_eV_per_atom": -0.007, "structure_is_from": "Alexandria"}, {"formula": "CoNi", "space_group": "Pmma", "share_of_atoms": 0.349, "formation_energy_eV_per_atom": -0.024, "structure_is_from": "our own calculations"}, {"formula": "NiIr", "space_group": "I4_1/amd", "share_of_atoms": 0.222, "formation_energy_eV_per_atom": -0.021, "structure_is_from": "Alexandria"}], "energy_above_that_mixture_meV_per_atom": 22}, "run_times": {"relaxation_and_ground_state": ["The learned potential PET-OMat, first guess at the structure, which DFT may not use (9 atoms): 15 s on 4 vCPUs (AMD EPYC).", "r²SCAN single point, 2 runs (9 atoms): 12 s (98 k-points, spin-polarised) and 14 s (480 k-points, light settings) on 4 vCPUs (AMD EPYC).", "r²SCAN single point, 50 runs (spin-polarised): from 12 s (9 atoms, 480 k-points, light settings) to 61 s (36 atoms, 120 k-points, light settings) on 16 vCPUs (AMD EPYC), summing to 18 min.", "r²SCAN relaxation, 5 runs (spin-polarised): from 19 s (9 atoms, 450 k-points, 5 steps) to 45 s (18 atoms, 225 k-points, 7 steps) on 16 vCPUs (AMD EPYC), summing to 2.8 min.", "r²SCAN single point with band energies, 2 runs (9 atoms, 980 k-points, bands at 307 k-points, spin-polarised): 33 to 38 s each on 16 vCPUs (AMD EPYC).", "r²SCAN single point with density of states (9 atoms, 192 k-points, 1,536-point k-mesh for the density of states, spin-polarised): 25 s on 16 vCPUs (AMD EPYC).", "r²SCAN+SOC single point with density of states (9 atoms, 192 k-points, 1,536-point k-mesh for the density of states): 65 s on 16 vCPUs (AMD EPYC).", "Together these used 6.4 vCPU-hours."]}}